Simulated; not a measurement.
{"formula": "Gd2WO6", "space_group": "P2/c", "property": "electronic permittivity and Born charges", "method": {"name": "HSE06 perturbation theory, with the ions held, on the structure from r²SCAN, in its magnetic order", "program": "dft", "known_error": "In our tests of HSE06 on 15 magnetic insulators, beside four in which it gave no value or didn't finish, the electronic permittivity was typically 6% from the measured one, and no crystal's mean error was much over 10%, except in two compounds of Eu, whose values were 20 and 51% too high."}, "notes": ["The indices and the reflectance, at normal incidence, hold well below the gap and above the vibrations, and the polarisability is by Clausius and Mossotti's relation. A single permittivity is a mean over directions, and the single index and the reflectance follow from the mean electronic permittivity. The principal indices are listed lowest first, and the birefringence is their spread.", "Tensors have x along a and y in the plane of a and b, and a Born tensor is that of the atom at its site's listed position, with a row for each direction of the field. An element's sites are numbered in the structure's order.", "The structure's stability wasn't tested in HSE06.", "The values leave out spin–orbit coupling.", "The remaining notes are on the crystal's structure and ground state.", "In a wide-gap oxide of Ti, V, Nb, Ta, Mo or W, the gap in r²SCAN is typically 0 to 15% below the measured edge of absorption, by our tests.", "r²SCAN can choose the wrong magnetic order, or give one to a crystal that really has none."], "caution": "The crystal's structure or ground state is in some doubt; see the notes after the results.", "values": {"electronic_permittivity": 4.34, "refractive_index": 2.08, "principal_refractive_indices": [2.044, 2.07, 2.134], "birefringence": 0.09, "reflectance_below_the_gap": 0.123, "electronic_polarisability_Å3_per_formula_unit": 14.6, "electronic_permittivity_tensor": [[4.34, 0, -0.19], [0, 4.29, 0], [-0.19, 0, 4.39]], "born_charges_e": [{"site": "Gd1", "mean": 4.35, "tensor": [[4.03, 0, -0.53], [0, 4.74, 0], [-0.48, 0, 4.27]]}, {"site": "Gd2", "mean": 4.03, "tensor": [[3.8, 0, 1.06], [0, 4.94, 0], [0.77, 0, 3.34]]}, {"site": "Gd3", "mean": 4.24, "tensor": [[4.34, 0.66, -0.44], [-0.06, 3.82, 0.07], [-0.35, 0.51, 4.55]]}, {"site": "W", "mean": 6.65, "tensor": [[6.93, 0.47, -0.71], [0.16, 6.01, -0.08], [-0.7, -0.16, 7.03]]}, {"site": "O1", "mean": -2.43, "tensor": [[-4.12, 0.63, 0.09], [0.78, -1.66, -0.39], [0.08, -0.49, -1.5]]}, {"site": "O2", "mean": -2.43, "tensor": [[-1.41, -0.39, -0.17], [-0.37, -1.82, 0.84], [-0.12, 0.78, -4.06]]}, {"site": "O3", "mean": -2.55, "tensor": [[-1.94, -0.49, 0.45], [-0.51, -3.0, 0.96], [0.41, 0.99, -2.72]]}, {"site": "O4", "mean": -2.56, "tensor": [[-2.22, 0.3, 0.09], [0.23, -2.51, 0.11], [0.16, 0.32, -2.95]]}, {"site": "O5", "mean": -2.46, "tensor": [[-2.06, -1.17, 0.28], [-1.24, -3.23, 0.7], [0.34, 0.72, -2.08]]}, {"site": "O6", "mean": -2.65, "tensor": [[-3.43, -0.63, 0.14], [-0.52, -2.45, -0.1], [0.03, -0.13, -2.07]]}]}, "structure": {"cell": {"a": 7.702, "b": 5.405, "c": 11.492, "beta": 104.12}, "sites": [["Gd", "2e", 0, 0.1825, 0.25], ["Gd", "2f", 0.5, 0.2363, 0.25], ["Gd", "4g", 0.2991, 0.3085, 0.9229], ["W", "4g", 0.2208, 0.248, 0.6128], ["O", "4g", 0.0069, 0.1414, 0.889], ["O", "4g", 0.1362, 0.3483, 0.4544], ["O", "4g", 0.2092, 0.4909, 0.2266], ["O", "4g", 0.2826, 0.0378, 0.7691], ["O", "4g", 0.3527, 0.0142, 0.0703], ["O", "4g", 0.4354, 0.4624, 0.6038]], "relaxed_in": "r²SCAN", "starting_structure": "a guess, made by putting other elements into another crystal's structure, and relaxing or resizing it with learned potentials"}, "ground_state": {"method": "r²SCAN", "program": "dft", "energy_above_hull_meV_per_atom": 0, "magnetic_order": "antiferromagnetic", "kind_of_order_is_decided_in_this_method": false}, "notes_on_the_results": {"notes": ["The remaining notes are on the crystal's structure and ground state.", "The magnetic order is undecided, since the lowest states are too close to rank with confidence."]}, "run_times": {"this_property": ["HSE06 single point (36 atoms, 9 k-points, spin-polarised): 2.1 min on 16 vCPUs (Intel Xeon).", "HSE06 DFPT permittivity and Born charges with their ground state (36 atoms, 9 k-points, further k-points of its own for the field's response, spin-polarised): 17 min on 32 vCPUs (Intel Xeon).", "Together these used 9.7 vCPU-hours."]}}